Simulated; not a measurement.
{"formula": "TaNbO5", "space_group": "Pnma", "property": "relaxed structure and formation energy", "method": {"name": "r²SCAN", "program": "dft", "known_error": "On oxides and halides in our tests, it missed measured formation enthalpies by 0.07 eV per atom and volumes by 1% on average. Its competing phases and elements may have used one too. Put on one zero, their energies agreed within 0.13 meV per atom in nine of ten, but about one magnetic run in fifty ended in another state."}, "notes": ["A learned potential took the relaxation's first steps, and DFT finished it. No distortion of lower symmetry was looked for, except any that an order of spins or orbitals brings, so the crystal may be unstable against one.", "The values with spin–orbit coupling rest on a further run, with no atom moved. All the others leave it out.", "The hull is built from a list of measured and predicted phases of these elements, in the same method. Most of those were relaxed by a learned potential and then loosely by DFT, which in a few left the potential's cell as it was.", "In our tests the cohesive energies of 22 transition metals missed by 0.4 eV per atom on average, and a compound carries its elements' errors in proportion.", "A label such as O1 counts that element's sites, in the structure's order.", "The formation energy is relative to bcc Ta, bcc Nb and O₂ molecules.", "The relaxed crystal is itself among the listed phases, one from the Materials Project.", "The gap in r²SCAN is typically 20 to 30% too narrow, by our tests."], "values": {"formation_energy_eV_per_atom": -2.901, "energy_above_hull_meV_per_atom": 89, "cohesive_energy_eV_per_atom": 6.99, "band_gap_eV": 2.99, "gap_is_direct": false, "least_direct_gap_eV": 3.0, "density_g_per_cm3": 4.7, "volume_Å3_per_atom": 17.87, "magnetic_order": "none", "formation_energy_with_spin_orbit_eV_per_atom": -2.9, "band_gap_with_spin_orbit_eV": 2.97, "least_direct_gap_with_spin_orbit_eV": 2.98, "dimensions_of_bonding": 3, "is_polar": false, "nearest_neighbours_Å": {"Ta–O": 1.83, "Nb–O": 1.91}, "neighbours": {"Ta": "4 O (2 at 1.83, 1 at 1.85 and 1 at 1.86 Å) [TaO₄ tetrahedron]", "Nb": "6 O at 1.91 to 2.04 Å [NbO₆ octahedron, angles 84 to 97°]", "O1": "2 Nb at 1.91 Å (180° apart)", "O2": "1 Ta at 1.85 Å and 1 Nb at 1.99 Å (Ta–O–Nb 156°)", "O3": "1 Ta at 1.86 Å and 1 Nb at 1.97 Å (Ta–O–Nb 163°)", "O4": "1 Ta at 1.83 Å and 1 Nb at 2.04 Å (Ta–O–Nb 166°)"}, "shortest_distances_of_other_pairs_Å": {"Ta–Nb": 3.76, "Nb–Nb": 3.82}, "lowest_mixture_of_other_formulas": [{"formula": "Ta9NbO25", "space_group": "I-4", "share_of_atoms": 0.556, "formation_energy_eV_per_atom": -3.072, "structure_is_by_analogy": true}, {"formula": "Nb2O5", "space_group": "C2/c", "share_of_atoms": 0.444, "formation_energy_eV_per_atom": -2.889, "structure_is_from": "the Materials Project"}], "energy_above_that_mixture_meV_per_atom": 89}, "structure": {"cell": {"a": 12.286, "b": 5.707, "c": 7.137}, "sites": [["Ta", "4c", 0.1552, 0.25, 0.4679], ["Nb", "4c", 0.4448, 0.25, 0.6501], ["O", "4a", 0, 0, 0], ["O", "4c", 0.0772, 0.25, 0.6899], ["O", "4c", 0.3037, 0.25, 0.5183], ["O", "8d", 0.1198, 0.511, 0.3323]], "relaxed_in": "r²SCAN", "before_relaxation": {"source": "a calculated one from the Materials Project", "space_group": "Pnma", "cell": {"a": 12.48, "b": 5.775, "c": 7.25}, "sites": [["Ta", "4c", 0.1543, 0.25, 0.4688], ["Nb", "4c", 0.4435, 0.25, 0.65], ["O", "4a", 0, 0, 0], ["O", "4c", 0.0746, 0.25, 0.6872], ["O", "4c", 0.3018, 0.25, 0.5222], ["O", "8d", 0.1203, 0.5089, 0.3319]]}}, "notes_on_the_results": {"notes": ["Through its 4 O, Ta shares corners with 4 Nb. Through its 6 O, Nb shares corners with 4 Ta and 2 Nb (Nb–O–Nb 180°).", "Another structure of this formula, one from our own calculations in space group P-1, lies 87 meV per atom below the crystal. That structure has a formation energy of −2.988 eV per atom and 12.0 Å³ per atom, and is listed with 14 atoms in its primitive cell. On its own mesh of k-points, that structure's gap is 3.3 eV in r²SCAN.", "No moments survive from a start with parallel spins.", "The band gap is indirect, from the zone-boundary point k = (0.5, 0, 0.5) to Γ. The least direct gap lies at Γ. Here k is in the reciprocal axes of the conventional cell."]}, "run_times": {"relaxation_and_ground_state": ["The learned potential PET-MAD, first guess at the structure, which DFT may not use (28 atoms): 18 s on 4 vCPUs (AMD EPYC).", "r²SCAN single point, 3 runs (28 atoms): from 7 s (18 k-points) to 60 s (80 k-points) on 4 vCPUs, summing to 1.8 min.", "r²SCAN relaxation (28 atoms, 24 k-points, 6 steps): 22 s on 4 vCPUs (Intel Xeon 6975P-C).", "r²SCAN single point with band energies (28 atoms, 16 k-points, bands at 58 k-points): 10 s on 16 vCPUs (AMD EPYC).", "r²SCAN single point with band energies (28 atoms, 16 k-points, bands at 20 k-points): 27 s on 4 vCPUs (Intel Xeon 6975P-C).", "r²SCAN+SOC single point with band energies (28 atoms, 18 k-points, bands at 10 k-points): 62 s on 4 vCPUs (Intel Xeon Platinum 8488C).", "Together these used 18 vCPU-minutes."]}}